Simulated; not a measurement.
{"formula": "LiNb0.875Ta0.125O3", "space_group": "R3c", "property": "random alloy", "of": {"alloy": "LiNb1-xTaxO3", "x": 0.125}, "method": {"name": "r²SCAN on a special quasirandom cell of 120 atoms, at 0 K and without the entropy of mixing; the gap is HSE06's without spin–orbit coupling, self-consistent on one k-point, plus what a dense mesh adds in the end members, and with degenerate band edges averaged", "program": "The DFT code, and icet 4.0 for the arrangement", "known_error": "In our tests on 35 oxides of early transition metals to which it gave over 4 eV, HSE06's gap was always wider than the measured one, mostly an edge of absorption, by 1.0 eV on average."}, "notes": ["A point with no name holds a band edge of an end member, and in the alloy may lie on a valley's slope.", "In our tests two codes' mixing energies differed by up to 1.3 meV per atom, which here would be 0.06 eV in the interaction parameter.", "The cell holds only 3 Ta atoms, so it is a rough stand-in for a random alloy, above all for the bowing.", "The distances are means over each shared site's 6 nearest atoms.", "The formation energy is relative to bcc Li, bcc Nb, bcc Ta and O₂ molecules.", "Our list of phases has no other structure of this formula, so none was compared.", "Coordinates of k are in the reciprocal axes of the conventional cell."], "values": {"band_gap_eV": 5.04, "band_gap_with_spin_orbit_eV": 5.0, "gap_type": "indirect", "valence_top_at": "near k = (0, 0, 0.43)", "conduction_bottom_at": "near k = (0.23, 0.38, 1)", "least_direct_gap_eV": 5.1, "gaps_to_the_conduction_edge_at_other_points_eV": {"near k = (0, 0.12, 0.01)": 5.07, "near k = (0.26, 0.27, 0.64)": 5.08, "Γ": 5.09, "zone-boundary point k = (0, 0.5, 1)": 5.16, "near k = (0.23, 0.13, 0.13)": 5.17}, "bowing_at_this_x_eV": 0.54, "end_members_gaps_in_this_structure_eV": {"LiNbO3": 5.03, "LiTaO3": 5.44}, "mixing_energy_meV_per_atom": 0.5, "interaction_parameter_eV_per_shared_site": 0.025, "formation_energy_eV_per_atom": -2.815, "density_g_per_cm3": 4.99, "volume_Å3_per_atom": 10.57, "volume_above_vegards_law_percent": 0.0, "mean_nearest_neighbour_distances_Å": {"Nb–O": 2.01, "Ta–O": 2.0}}, "structure": {"cell": {"a": 5.137, "c": 13.873}, "sites": [["Li", "6a", 0, 0, 0], [{"Nb": 0.875, "Ta": 0.125}, "6a", 0, 0, 0.2178], ["O", "18b", 0.0452, 0.3436, 0.2816]], "relaxed_in": "r²SCAN", "starting_structure": "one between the relaxed LiNbO3 and LiTaO3, both begun in the structure of LiNbO3, which is a measured one from the Crystallography Open Database"}, "ground_state": {"method": "r²SCAN", "program": "dft", "energy_above_hull_meV_per_atom": 1}, "notes_on_the_results": {"notes": ["The gap with spin–orbit coupling is HSE06's, less the 0.04 eV that the coupling takes from r²SCAN's gap in this cell.", "The bowing is of the gap from near k = (0, 0, 0.43) to near k = (0.23, 0.38, 1), which is 5.03 eV in LiNbO3 and 5.57 in LiTaO3.", "The structure is the supercell's average, in LiNbO3's symmetry, and the atoms lie up to 0.03 Å from its sites. A learned potential took the relaxation's first steps, and DFT finished it."]}, "run_times": {"this_property": ["r²SCAN single point, 6 runs (10 atoms): from 4 s (432 k-points) to 12 s (96 k-points) on 4 vCPUs, summing to 54 s.", "r²SCAN relaxation, 2 runs (10 atoms, 108 k-points): 10 s (6 steps) and 14 s (8 steps) on 4 vCPUs (AMD EPYC).", "r²SCAN relaxation (120 atoms, 2×2×2 k-mesh, 7 steps): 9.6 min on 16 vCPUs (Intel Xeon).", "r²SCAN single point with band energies, 8 runs (10 atoms): from 2 s (108 k-points, bands at 4 k-points) to 14 s (108 k-points, bands at 66 k-points) on 4 vCPUs, summing to 55 s.", "r²SCAN single point with band energies (120 atoms, 1 k-point, bands at 26 k-points): 8.8 min on 16 vCPUs (Intel Xeon).", "The learned potential PET-MAD, first guess at the structure, which DFT may not use (10 atoms): 11 s on 4 vCPUs (Intel Xeon).", "The learned potential PET-MAD, relaxations of the shaken end members, with the choice of their supercell (120 atoms): 39 s on 4 vCPUs (Intel Xeon).", "HSE06 single point with band energies, 4 runs (10 atoms, bands at 7 k-points): from 15 s (12 k-points) to 62 s (4×4×4 k-mesh) on 16 vCPUs, summing to 1.9 min.", "icet and the learned potential PET-MAD, search for a special quasirandom structure, and its relaxation to start DFT from (120 atoms): 27 s on 4 vCPUs (Intel Xeon).", "r²SCAN+SOC single point with band energies, 2 runs (10 atoms, 12 k-points, bands at 7 k-points): 26 to 29 s each on 4 vCPUs (Intel Xeon).", "r²SCAN+SOC single point with band energies (120 atoms, 1 k-point, bands at 2 k-points): 8.2 min on 16 vCPUs (AMD EPYC).", "HSE06 single point with unfolded bands (120 atoms, 1 k-point, bands at 7 k-points): 17 min on 16 vCPUs (AMD EPYC).", "Together these used 12 vCPU-hours.", "Its runs, timed or not, include those on its pure end members."]}}